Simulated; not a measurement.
{"formula": "CsMnCl3·2H2O", "space_group": "Pcca", "property": "orbital make-up of the electronic states", "method": {"name": "r²SCAN+U (U = 1.7 eV on Mn), with Löwdin's projections of the states", "program": "our DFT code", "known_error": "In our tests on eleven compounds of Cr to Ni, VASP's U, which acts on other orbitals than our DFT code's, gave the d states 1 to 9 points more of the valence edge, in one made the lowest empty state another band's, and moved the d states' centre up by up to 0.4 eV and the anion's p down by up to 0.6 in the five where those were compared, while another choice of orbitals often changes a share by 10 to 60% of itself."}, "notes": ["Our DFT code projects the states on free atoms' orbitals, made orthogonal by Löwdin's method, and our own script averages over energy, so counts and shares are approximate.", "A shell's centre is the mean energy of the middle 80% of its filled states, over all its element's atoms, and its marks are the means around their 10% and 90% points. Its count includes its share of the bonds, so a formally empty shell has one too.", "What a shell has below the lowest energy that is counted, as in the 2s bands of N, O and F, is left out, so its count can be short.", "Energies are from the valence-band top, and states are counted down to −12 eV, or −17 for Cs 5p. A shell may have gaps between its marks, so its centre is a mean and needn't be a level. Weight in a distant band can pull a mark far out, and the centre too.", "The U lowers the filled states of the shell that it acts on and raises the empty ones, so these figures depend on its size.", "The shares of the highest filled and the lowest empty state are means over any states that are degenerate with them. Those within 0.3 eV can differ, since a flatter band nearby can outweigh that state.", "The rest of the states lies in shells that aren't named, such as most elements' outer s, or in no orbital, as between the atoms. At the lowest empty state it is so large that the named shells are a poor description. Most metals' empty p shells aren't projected on, so their neighbours' counts and shares take in part of that weight.", "The empty d shell of Cs isn't projected on, so the other atoms' shares take in part of that weight.", "These states are calculated without spin–orbit coupling, which would split Cs 5p.", "The remaining notes are on the crystal's structure and ground state.", "In our tests on five chlorides and bromides, the gap in r²SCAN with a U was up to 1.5 eV too narrow.", "r²SCAN+U can choose the wrong magnetic order, or give one to a crystal that really has none."], "values": {"filled_shells": {"Cs 5p": {"electrons_per_atom": 6.0, "centre_eV": -6.8, "lower_mark_eV": -6.9, "upper_mark_eV": -6.6}, "Mn 3d": {"electrons_per_atom": 5.2, "centre_eV": -2.21, "lower_mark_eV": -4.0, "upper_mark_eV": -0.1}, "O 2p": {"electrons_per_atom": 5.0, "centre_eV": -4.91, "lower_mark_eV": -8.2, "upper_mark_eV": -2.0}, "H 1s": {"electrons_per_atom": 0.4, "centre_eV": -7.64, "lower_mark_eV": -8.3, "upper_mark_eV": -4.0}, "Cl 3p": {"electrons_per_atom": 5.7, "centre_eV": -1.88, "lower_mark_eV": -3.2, "upper_mark_eV": -1.0}}, "shares_within_0.3_eV_of_the_valence_band_top_percent": {"Cl 3p": 45, "Mn 3d": 43, "O 2p": 9, "the rest": 3}, "shares_within_0.3_eV_of_the_conduction_band_bottom_percent": {"Mn 3d": 80, "H 1s": 2, "Cl 3p": 2, "the rest": 16}, "shares_of_the_highest_filled_state_percent": {"Mn 3d": 44, "Cl 3p": 38, "O 2p": 15, "the rest": 3}, "shares_of_the_lowest_empty_state_percent": {"H 1s": 7, "Mn 3d": 4, "Cl 3p": 1, "the rest": 87}}, "structure": {"cell": {"a": 9.053, "b": 7.314, "c": 11.481}, "sites": [["Cs", "4d", 0.25, 0, 0.1482], ["Mn", "4c", 0, 0.4711, 0.25], ["O", "8f", 0.0705, 0.312, 0.87], ["H", "8f", 0.0227, 0.3069, 0.9462], ["H", "8f", 0.1766, 0.3016, 0.8847], ["Cl", "4e", 0.25, 0.5, 0.1499], ["Cl", "8f", 0.0896, 0.2268, 0.3915]], "relaxed_in": "r²SCAN+U (U = 1.7 eV on Mn)", "starting_structure": "a measured one from the Crystallography Open Database"}, "ground_state": {"method": "r²SCAN+U", "program": "our DFT code", "energy_above_hull_meV_per_atom": 0, "magnetic_order": "antiferromagnetic"}, "notes_on_the_results": {"notes": ["The highest energy at which Cs 5p holds most of the states is −6.69 eV, and the next band begins 0.85 eV above that."]}, "run_times": {"this_property": ["Our DFT code, r²SCAN+U single point with density of states (44 atoms, 36 k-points, 240-point k-mesh for the density of states, spin-polarised): 6.4 min on 16 vCPUs (AMD EPYC)."]}}